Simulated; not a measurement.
{"title": "Ga(CH₃)₃(g) → Ga(CH₃)₂* + CH₃*, at two atoms of one trimer (bare As and bare As) on InAs(111)B-2×2", "sort": "dissociative adsorption", "process": "epitaxy on InAs from the vapour, or its doping, pretreatment or contamination", "equation": "Ga(CH₃)₃(g) → Ga(CH₃)₂* + CH₃*", "surface": "InAs(111)B-2×2: one As trimer and one rest atom in each 2×2 unit. It is clean. The site is two atoms of one trimer (As and As), which are bare. In the equation, * marks a group on the surface.", "molecules": ["trimethylgallium"], "series": [{"series": "dissociative adsorption, as the crystal changes (reaction: Ga(CH₃)₃(g) → Ga(CH₃)₂* + CH₃*; face: (111)B-2×2; cover of the other sites: none; at two atoms of one trimer (bare As and bare As))", "what_changes": "the crystal", "here": "InAs"}, {"series": "dissociative adsorption, as the face changes (reaction: Ga(CH₃)₃(g) → Ga(CH₃)₂* + CH₃*; crystal: InAs; cover of the other sites: none)", "what_changes": "the face", "here": "(111)B-2×2, at two atoms of one trimer (bare As and bare As)"}, {"series": "dissociative adsorption, as the reaction changes (crystal: InAs; face: (111)B-2×2; cover of the other sites: none; at two atoms of one trimer (bare As and bare As))", "what_changes": "the reaction", "here": "Ga(CH₃)₃(g) → Ga(CH₃)₂* + CH₃*"}], "method": {"slab": "The slab has 6 atomic layers, and was built at the bulk's r²SCAN+rVV10 lattice constants. Its lowest two layers are held, as is the underside's ending of H on three dangling bonds in four and AsH₃ on the fourth. The top's reconstruction and cover were chosen, and weren't tested against others. For this record DFT relaxed all but the 45 held atoms of the slab's 102 (In₃₆As₄₈H₁₈), in a periodic cell of 14.90 by 14.90 Å at 60° (1.92 nm²) that is 30 Å high.", "dft": "Plane-wave PAW DFT in our DFT code, with a cutoff of 510 eV (around which the plane waves fade out), a 2×2 mesh of k-points shifted from Γ by 0.5 and 0.5 of a step, Gaussian smearing of 0.02 eV and a dipole correction. Each gas is one molecule in a box, at the same cutoff. Structures were converged on r²SCAN+rVV10's own forces, to 0.03 eV/Å unless a doubt says otherwise, by our optimiser, in which a learned potential only chooses the next point. Each energy is then a single point with a search for lower electronic states, magnetic ones included. The values in HSE06-D3(BJ), rev-vdW-DF2 and RPBE are such single points on r²SCAN+rVV10's structures, and not those methods' own minima or saddles. RPBE has no dispersion term, so can put a state that dispersion binds, as it does a large adsorbed molecule, far too high.", "search": "Paths were searched with the potential PET-MAD (PET-MAD-S 1.6, learned from r²SCAN without spin), with D3(BJ) added. From 2 choices of reacting atoms it relaxed 112 poses with the bonds half made, tried to climb from 19 of them to saddles, and drove the bonds from 10 other starts, and found 12 paths, repeats included. 2 of the lowest paths were then tried in DFT. The record gives one that runs downhill from the gas if there is one, and otherwise the lowest, preferring those without side reactions. Each saddle has a negative curvature in DFT, and was followed down on both sides. A lower path, or another reaction altogether, may exist. Any barrier between the gas and the path's start wasn't searched for in DFT.", "zero_point_terms": "They are harmonic, from the vibrations of 18 atoms at and around the reacting bonds, with all the others held. Each is for r²SCAN+rVV10's own states, and needn't suit a method whose value is between others.", "warnings": "The optimiser's points go through the program's interface for dynamics, which can warn of a trajectory's energy whenever the search jumps to an unrelated structure. A real change of electronic state at a given structure shows against its single point, and is then listed as a doubt."}, "known_errors": ["This sort of step missed our check against measurements. Against 3 measured activation energies of hydrides' and HCl's sticking on Si(001) and Ge(001), with zero-point terms added and the lowest of our mechanisms for each, r²SCAN+rVV10 was off by 0.33 eV on average (98% of their mean size), and too low in each. On the same structures the error was 0.26 eV (77%) in HSE06-D3(BJ), 0.21 eV (62%) in rev-vdW-DF2, 0.19 eV (57%) in RPBE. An apparent activation energy of sticking is only a rough measure of the saddle's energy from the gas.", "In 94 random steps of this kind, a second search with two to four times the tries found a path more than 0.1 eV lower, or one with no barrier, in 6, where barriers averaged 1.0 eV. Six slower ones hadn't ended, and neither search can find a mechanism that wasn't among its routes.", "On our structures, mostly of non-metals, VASP's single points repeated 133 of r²SCAN+rVV10's barriers to 0.008 eV on average (1% of their mean size), and 159 reaction energies to 0.012 eV (1%). A finer k-mesh moved such values by under 0.01 eV on average (under 1%), and by 0.17 eV at most.", "Energies are electronic ones, extrapolated to no smearing, with no zero-point, thermal or entropy terms and no spin–orbit coupling. They hold for this slab and coverage, and the slab's size wasn't varied for this case."], "doubts": ["Some of these results are doubtful; see the notes after them."], "reacting_bonds": {"site_and_mechanism": "Ga(CH₃)₂ goes to a surface As atom and CH₃ to the other", "bonds_to_form": ["Ga103–As98", "C104–As97"], "bonds_to_break": ["Ga103–C104"], "bonds_free_to_break_or_stay": ["As97–As98"]}, "outcome": "One saddle was found on the path.", "values": [{"quantity": "barrier", "definition": "The energy of the saddle less that of the adsorbed complex. The path itself starts 0.15 eV above the latter, and no barrier between those two was calculated.", "eV": {"r²SCAN+rVV10": 1.52, "HSE06-D3(BJ)": 1.59, "rev-vdW-DF2": 1.45, "RPBE": 1.59}, "agreement": "The slab's 3 methods with dispersion span 0.14 eV, or 9% of r²SCAN+rVV10's value.", "zero_point_term_to_add_eV": {"r²SCAN+rVV10": 0.0}}, {"quantity": "saddle's energy from the gas", "definition": "The energy of the saddle less that of the reactants apart. It's negative where the saddle lies below the gas's level.", "eV": {"r²SCAN+rVV10": 0.89, "HSE06-D3(BJ)": 0.79, "rev-vdW-DF2": 0.92, "RPBE": 1.87}, "agreement": "The slab's 3 methods with dispersion agree on the sign, and span 0.13 eV, or 15% of r²SCAN+rVV10's value. RPBE, without dispersion, has the same sign as r²SCAN+rVV10.", "zero_point_term_to_add_eV": {"r²SCAN+rVV10": 0.03}}, {"quantity": "reverse barrier, with further reactions", "definition": "The energy of the saddle less that of the path's end. It isn't that of the equation as written, since other bonds have changed too (in the path's end, As97–As99 parted).", "eV": {"r²SCAN+rVV10": 0.65, "HSE06-D3(BJ)": 0.77, "rev-vdW-DF2": 0.59, "RPBE": 0.74}, "agreement": "The slab's 3 methods with dispersion span 0.18 eV, or 28% of r²SCAN+rVV10's value.", "zero_point_term_to_add_eV": {"r²SCAN+rVV10": -0.04}}, {"quantity": "largest rise", "definition": "Each method's own largest rise from one state to a later one, between the reactants and the products, among the states that it calculated. In r²SCAN+rVV10 it's from the adsorbed complex to the saddle.", "eV": {"r²SCAN+rVV10": 1.52, "HSE06-D3(BJ)": 1.59, "rev-vdW-DF2": 1.45, "RPBE": 1.87}, "agreement": "The slab's 3 methods with dispersion span 0.14 eV, or 9% of r²SCAN+rVV10's value.", "zero_point_term_to_add_eV": {"r²SCAN+rVV10": 0.0}}, {"quantity": "adsorption energy", "definition": "The energy of the adsorbed complex less that of the reactants apart. It's negative where the gas binds, before it reacts. Only places near the reacting sites were searched.", "eV": {"r²SCAN+rVV10": -0.64, "HSE06-D3(BJ)": -0.81, "rev-vdW-DF2": -0.53, "RPBE": 0.28}, "agreement": "The slab's 3 methods with dispersion agree on the sign, and span 0.28 eV, or 44% of r²SCAN+rVV10's value. RPBE, without dispersion, has the opposite sign to r²SCAN+rVV10.", "zero_point_term_to_add_eV": {"r²SCAN+rVV10": 0.04}}, {"quantity": "reaction energy, with further reactions", "definition": "The energy of the path's end less that of the reactants apart. It's negative where the step releases energy. The product is the minimum in which this path ends, and may not be the lowest. It isn't that of the equation as written, since other bonds have changed too (in the path's end, As97–As99 parted).", "eV": {"r²SCAN+rVV10": 0.24, "HSE06-D3(BJ)": 0.01, "rev-vdW-DF2": 0.33, "RPBE": 1.13}, "agreement": "The slab's 3 methods with dispersion agree on the sign, and span 0.32 eV, or 133% of r²SCAN+rVV10's value. RPBE, without dispersion, has the same sign as r²SCAN+rVV10.", "zero_point_term_to_add_eV": {"r²SCAN+rVV10": 0.07}}, {"quantity": "reaction energy to the lowest product found", "definition": "The same equation's energy, to the lowest product of a separate search over sites and conformers, which a learned potential proposed and DFT relaxed. No path to that product was calculated. This case's series take this value. Its route or site, before it relaxed: Ga(CH₃)₂ goes to a surface As atom and CH₃ to the other. In it As97 is bonded to As99, As4 and Ga103; As98 is bonded to C104, As6 and As99; Ga103 is bonded to C108, C112, As97 and As5; C104 is bonded to H106, H107, H105 and As98.", "eV": {"r²SCAN+rVV10": -1.11, "HSE06-D3(BJ)": -1.4, "rev-vdW-DF2": -0.86, "RPBE": 0.18}, "agreement": "The slab's 3 methods with dispersion agree on the sign, and span 0.54 eV, or 49% of r²SCAN+rVV10's value. RPBE, without dispersion, has the opposite sign to r²SCAN+rVV10."}], "rate_constants": {"about": "log₁₀ of rates in s⁻¹ over one saddle at one site, by harmonic transition-state theory. Each takes its method's energies, and r²SCAN+rVV10's quantum vibrations of the atoms that the zero-point terms cover, with those under 50 cm⁻¹ raised to that. The spread is that of the methods with dispersion. It isn't the whole error, since tunnelling, other paths, anharmonic motion and the other atoms' entropy are left out. None is given where a barrier is too low for the theory, or from a molecule that the method binds by under 3kT. They haven't been checked against measurements, and aren't rates of growth or etching.", "tables": [{"of": "From the gas over the saddle. It's for a free site and an ideal gas at 1 Torr, and holds while adsorbed molecules mostly desorb again. None is given where they would mostly fill the site.", "rates": [{"celsius": 400, "log10_per_second": {"r²SCAN+rVV10": -7.1, "HSE06-D3(BJ)": -6.3, "rev-vdW-DF2": -7.3, "RPBE": -14.4}, "spread_in_decades": 1.0}, {"celsius": 550, "log10_per_second": {"r²SCAN+rVV10": -5.7, "HSE06-D3(BJ)": -5.1, "rev-vdW-DF2": -5.9, "RPBE": -11.7}, "spread_in_decades": 0.8}, {"celsius": 700, "log10_per_second": {"r²SCAN+rVV10": -4.7, "HSE06-D3(BJ)": -4.2, "rev-vdW-DF2": -4.8, "RPBE": -9.8}, "spread_in_decades": 0.6}]}, {"of": "From the adsorbed complex over the saddle. The molecule can desorb instead, so this doesn't rank gases by how readily they react.", "rates": [{"celsius": 400, "log10_per_second": {"r²SCAN+rVV10": 0.8, "HSE06-D3(BJ)": 0.2, "rev-vdW-DF2": 1.3, "RPBE": null}, "spread_in_decades": 1.1}, {"celsius": 550, "log10_per_second": {"r²SCAN+rVV10": 2.9, "HSE06-D3(BJ)": 2.4, "rev-vdW-DF2": 3.3, "RPBE": null}, "spread_in_decades": 0.9}, {"celsius": 700, "log10_per_second": {"r²SCAN+rVV10": 4.3, "HSE06-D3(BJ)": 3.9, "rev-vdW-DF2": 4.7, "RPBE": null}, "spread_in_decades": 0.8}]}]}, "states": {"about": "All of these are r²SCAN+rVV10's, unless a key names another method. An atom's number is its place in the cell, and a bonded neighbour is any atom within about 1.3 times the sum of the covalent radii, which at a saddle can be a mere contact. Energies count from the surface before the step, with any arriving gas far away. An imaginary wavenumber is from DFT's curvature along a direction that the optimiser's model gave, so its size is a lower limit. Bader's charges are left out where their basins were doubtful, and on a slab with covalent bonds between like atoms, where their signs can mislead. Löwdin's are on another scale, and are too positive by the electrons that their orbitals miss, as their mean shows. A slab's gap and edges are those of the whole thin slab at its k-points, surface states and underside included, so they aren't the material's own. Those points omit Γ, so they can overstate even the slab's gap, and serve only to compare states. Where a molecule has no bound empty level, its LUMO is a state of its box. The dipole is the whole cell's, and is positive where its positive end is on top.", "in_order": [{"state": "the surface before the step", "is": "a minimum", "lengths_Å": {"As97–As98": 2.49}, "bonded_neighbours_Å": {"As97": "As4 2.45, As98 2.49, As99 2.50", "As98": "As6 2.45, As99 2.49, As97 2.49"}, "loewdin_charges_e": {"As97": 0.08, "As98": 0.08, "mean of all atoms": 0.03}, "gap_eV": {"r²SCAN+rVV10": 1.37, "HSE06-D3(BJ)": 1.68}, "band_edges_from_the_vacuum_eV": {"r²SCAN+rVV10": {"highest_filled": -5.44, "lowest_empty": -4.07}, "HSE06-D3(BJ)": {"highest_filled": -5.61, "lowest_empty": -3.93}}, "dipole_e_Å": -1.62}, {"state": "the arriving gas", "is": "a molecule of GaC₃H₉", "lengths_Å": {"Ga103–C104": 1.96}, "bonded_neighbours_Å": {"Ga103": "C108 1.96, C104 1.96, C112 1.96", "C104": "H106 1.09, H107 1.09, H105 1.09, Ga103 1.96"}, "loewdin_charges_e": {"Ga103": 0.96, "C104": -0.8, "mean of all atoms": 0.03}, "homo_lumo_gap_eV": {"r²SCAN+rVV10": 5.45, "HSE06-D3(BJ)": 6.18}}, {"state": "the adsorbed complex", "is": "a minimum off the path, the lowest that was found with the gas whole, which may lie at another site", "energy_eV": -0.64, "lengths_Å": {"Ga103–C104": 1.98, "Ga103–As97": 2.77, "H106–As94": 2.95}, "bonded_neighbours_Å": {"As94": "As1 2.45, As96 2.49, As95 2.50", "As97": "As4 2.43, As98 2.48, As99 2.49, Ga103 2.77", "Ga103": "C108 1.97, C112 1.97, C104 1.98, As97 2.77", "C104": "H106 1.09, H107 1.09, H105 1.09, Ga103 1.98", "H106": "C104 1.09"}, "loewdin_charges_e": {"As94": 0.1, "As97": 0.17, "Ga103": 0.74, "C104": -0.76, "H106": 0.17, "mean of all atoms": 0.03}, "gap_eV": {"r²SCAN+rVV10": 1.37, "HSE06-D3(BJ)": 1.68}, "dipole_e_Å": -1.73, "other_bonds_since_the_reactants": "As97–Ga103 formed"}, {"state": "the path's start", "is": "a minimum", "energy_eV": -0.49, "lengths_Å": {"Ga103–As98": 3.4, "C104–As97": 3.6, "Ga103–C104": 1.97, "As97–As98": 2.52}}, {"state": "the saddle", "is": "a saddle", "energy_eV": 0.89, "lengths_Å": {"Ga103–As98": 2.62, "C104–As97": 2.31, "Ga103–C104": 2.38, "As97–As98": 2.56}, "angles_deg": {"C104–Ga103–As98": 107, "As97–As98–Ga103": 63, "Ga103–C104–As97": 71, "As98–As97–C104": 112}, "imaginary_wavenumber_per_cm": 217, "bonded_neighbours_Å": {"As97": "C104 2.31, As4 2.47, As98 2.56, Ga103 2.71", "As98": "As99 2.44, As6 2.46, As97 2.56, Ga103 2.62", "Ga103": "C112 1.95, C108 1.95, C104 2.38, As98 2.62, As97 2.71", "C104": "H106 1.09, H107 1.09, H105 1.10, As97 2.31, Ga103 2.38"}, "loewdin_charges_e": {"As97": 0.25, "As98": 0.15, "Ga103": 0.73, "C104": -0.69, "mean of all atoms": 0.03}, "gap_eV": {"r²SCAN+rVV10": 0.67, "HSE06-D3(BJ)": 0.98}, "dipole_e_Å": -1.25, "other_bonds_since_the_reactants": "As97–As99 parted"}, {"state": "the path's end", "is": "a minimum", "energy_eV": 0.24, "lengths_Å": {"Ga103–As98": 2.44, "C104–As97": 1.98, "Ga103–C104": 3.59, "As97–As98": 2.51}, "bonded_neighbours_Å": {"As97": "C104 1.98, As4 2.43, As98 2.51", "As98": "As99 2.36, As97 2.51, As6 2.51, Ga103 2.44", "Ga103": "C112 1.94, C108 1.94, As98 2.44", "C104": "H105 1.09, H107 1.09, H106 1.09, As97 1.98"}, "loewdin_charges_e": {"As97": 0.29, "As98": 0.17, "Ga103": 0.78, "C104": -0.63, "mean of all atoms": 0.03}, "gap_eV": {"r²SCAN+rVV10": 0.69, "HSE06-D3(BJ)": 1.0}, "dipole_e_Å": -0.97, "other_bonds_since_the_reactants": "As97–As99 parted"}]}, "structures": {"about": "Positions in Å of the reacting groups and the atoms that hold them, with the vacuum along +z. The slab is periodic in its plane, so two bonded atoms may be printed a cell apart. The minima and saddles are r²SCAN+rVV10's.", "the path's start": "As4 8.76 2.26 16.90; As6 12.29 4.30 16.90; As97 9.19 3.10 19.16; As98 11.36 4.37 19.16; As99 9.19 5.59 19.14; Ga103 11.43 1.70 21.28; C104 10.37 0.11 20.80; H105 10.95 -0.79 20.99; H106 9.43 0.06 21.36; H107 10.13 0.11 19.73; C108 10.71 3.00 22.57; H109 10.88 2.60 23.58; H110 11.21 3.97 22.52; H111 9.63 3.14 22.46; C112 13.33 1.80 20.75; H113 13.43 2.08 19.70; H114 13.88 2.53 21.35; H115 13.80 0.82 20.86", "the saddle": "As4 8.78 2.17 16.92; As6 12.27 4.27 16.98; As97 9.21 2.84 19.26; As98 11.17 4.48 19.17; As99 9.24 5.97 19.22; Ga103 11.40 2.46 20.81; C104 9.86 0.79 20.11; H105 10.81 0.26 20.02; H106 9.40 0.67 21.09; H107 9.21 0.32 19.36; C108 10.50 2.99 22.46; H109 10.51 2.16 23.16; H110 11.05 3.83 22.91; H111 9.47 3.30 22.29; C112 13.21 1.81 20.51; H113 13.59 2.11 19.54; H114 13.85 2.26 21.28; H115 13.28 0.73 20.59", "the path's end": "As4 8.74 2.13 16.84; As6 12.28 4.24 17.04; As97 8.96 2.82 19.17; As98 10.87 4.44 19.10; As99 9.72 6.49 19.23; Ga103 12.13 3.74 21.07; C104 9.82 1.23 19.97; H105 10.77 0.96 19.50; H106 9.96 1.42 21.04; H107 9.13 0.39 19.86; C108 11.22 4.00 22.77; H109 11.50 3.23 23.48; H110 11.51 4.97 23.18; H111 10.14 4.00 22.64; C112 13.83 2.95 20.58; H113 14.35 3.59 19.87; H114 14.48 2.77 21.45; H115 13.64 2.00 20.09"}, "notes_on_the_results": {"doubts": ["By the path's end, As97–As99 parted too. The equation doesn't show that, and the energies include it."]}, "run_times": ["relaxations with the learned potential PET-MAD and D3(BJ) (102 atoms): 26 s on 8 vCPUs (AMD EPYC).", "search for the step's paths with the learned potential PET-MAD and D3(BJ) (115 atoms): 1,071 s on 16 vCPUs (AMD EPYC).", "r²SCAN+rVV10 relaxation in our DFT code, with the learned potential PET-MAD choosing the steps, 5 runs (102 to 115 atoms): 94 to 233 s each on 16 vCPUs (AMD EPYC, Intel Xeon).", "r²SCAN+rVV10 single point in our DFT code, with a search for lower electronic states, 8 runs (102 to 115 atoms): 210 to 1,137 s each on 16 vCPUs (AMD EPYC, AMD EPYC 9755, Intel Xeon, Intel Xeon 6975P-C, Intel Xeon Platinum 8259CL).", "r²SCAN+rVV10 relaxation of a molecule in our DFT code, with the learned potential PET-MAD choosing the steps (13 atoms): 19 s on 8 vCPUs (AMD EPYC).", "r²SCAN+rVV10 single point of a molecule in our DFT code, with a search for lower electronic states (13 atoms): 30 s on 8 vCPUs (AMD EPYC).", "r²SCAN+rVV10 search for saddles and their ends in our DFT code, with the learned potential PET-MAD choosing the steps (115 atoms): 4,099 s on 16 vCPUs (Intel Xeon).", "rev-vdW-DF2 single point of a molecule in our DFT code, with a search for lower electronic states (13 atoms): 15 s on 8 vCPUs (AMD EPYC).", "RPBE single point of a molecule in our DFT code, with a search for lower electronic states (13 atoms): 14 s on 8 vCPUs (AMD EPYC).", "HSE06-D3(BJ) single point of a molecule in our DFT code, with a search for lower electronic states (13 atoms): 25 s on 8 vCPUs (AMD EPYC).", "rev-vdW-DF2 single point in our DFT code, with a search for lower electronic states, 2 runs (102 to 115 atoms): 129 to 319 s each on 16 vCPUs (AMD EPYC, Intel Xeon 6975P-C).", "RPBE single point in our DFT code, with a search for lower electronic states, 2 runs (102 to 115 atoms): 130 to 328 s each on 16 vCPUs (AMD EPYC, Intel Xeon Platinum 8488C).", "HSE06-D3(BJ) single point in our DFT code, with a search for lower electronic states (102 atoms): 40 s on one H200.", "rev-vdW-DF2 single points on 3 structures in our DFT code, with a search for lower electronic states (115 atoms): 1,865 s on 16 vCPUs (Intel Xeon).", "RPBE single points on 3 structures in our DFT code, with a search for lower electronic states (115 atoms): 715 s on 16 vCPUs (AMD EPYC).", "HSE06-D3(BJ) single points on 3 structures in our DFT code, with a search for lower electronic states (115 atoms): 131 s on one H100.", "r²SCAN+rVV10 force constants by finite differences in our DFT code, 4 runs (102 to 115 atoms): 700 to 13,862 s each on 16 vCPUs (AMD EPYC, Intel Xeon).", "r²SCAN+rVV10 force constants by finite differences in our DFT code (13 atoms): 217 s on 8 vCPUs (AMD EPYC).", "search for the lowest product with the learned potential PET-MAD and D3(BJ) (115 atoms): 586 s on 16 vCPUs (AMD EPYC).", "HSE06-D3(BJ) single point in our DFT code, with a search for lower electronic states (115 atoms): 43 s on one H100.", "ωB97M-V single point in our DFT code, with a search for lower electronic states (115 atoms): 151 s on one H100."]}